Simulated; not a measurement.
{"formula": "Ba2W3O10", "space_group": "C2/m", "property": "dielectric response", "method": {"name": "r²SCAN+U (U = 3 eV on W) finite displacements for the vibrations and the Born charges, by forces and Berry phases, and HSE06 perturbation theory for the electronic permittivity, at 0 K, in its magnetic order and averaged over that order's domains", "program": "dft", "known_error": "In our tests of this method on magnetic insulators in which HSE06 gave a value, most of them with a U, the electronic permittivity was typically 5% from the measured one (12 crystals, whose mean errors reached 10%), and the static one typically 7% (15, many measured at room temperature, whose mean errors reached 21%), but no tested crystal had a moment on a 4d or 5d metal."}, "notes": ["Perturbation theory here doesn't take r²SCAN with spin, so the electronic permittivity is HSE06's, on the same structure.", "The indices and the reflectance, at normal incidence, hold well below the gap and above the vibrations, and the polarisability is by Clausius and Mossotti's relation. A single permittivity is a mean over directions, and the single index and the reflectance follow from the mean electronic permittivity. The principal indices are listed lowest first, and the birefringence is their spread.", "Tensors have x along a and y in the plane of a and b, and a Born tensor is that of the atom at its site's listed position, with a row for each direction of the field. An element's sites are numbered in the structure's order.", "The listed frequencies are harmonic, at Γ and transverse, with each degenerate set given once. Stability away from Γ wasn't calculated.", "The values leave out spin–orbit coupling.", "The remaining notes are on the crystal's structure and ground state.", "The gap in r²SCAN+U may be too narrow, but a U on Mo or W can also open a gap in a crystal that is really a metal.", "The magnetic orders were compared without spin–orbit coupling, which is strong on W, and can change which is lowest.", "r²SCAN+U can choose the wrong magnetic order, or give one to a crystal that really has none.", "A U can give moments to a compound with one d electron that really has none, as it does the metal SrVO₃, and VO₂, whose ions really pair."], "caution": "Some of these results are doubtful; see the notes after them.", "structure": {"cell": {"a": 18.548, "b": 6.134, "c": 7.816, "beta": 113.06}, "sites": [["Ba", "4i", 0.1084, 0, 0.7188], ["Ba", "4i", 0.2092, 0, 0.3151], ["W", "4g", 0, 0.247, 0], ["W", "4i", 0.3153, 0, 0.9794], ["W", "4i", 0.4187, 0, 0.5289], ["O", "4e", 0.25, 0.25, 0], ["O", "4h", 0, 0.2979, 0.5], ["O", "4i", 0.0227, 0, 0.1751], ["O", "4i", 0.2703, 0, 0.7314], ["O", "4i", 0.3684, 0, 0.2528], ["O", "4i", 0.473, 0, 0.7996], ["O", "8j", 0.1039, 0.2701, 0.0191], ["O", "8j", 0.143, 0.2722, 0.4763]], "relaxed_in": "r²SCAN+U (U = 3 eV on W)", "starting_structure": "a calculated one from the Alexandria database"}, "values": {"static_permittivity": 36.6, "electronic_permittivity": 6.09, "ionic_permittivity": 30.5, "refractive_index": 2.47, "principal_refractive_indices": [2.164, 2.542, 2.671], "birefringence": 0.507, "reflectance_below_the_gap": 0.179, "electronic_polarisability_Å3_per_formula_unit": 30.7, "static_permittivity_tensor": [[33.7, 0, 13.7], [0, 23.6, 0], [13.7, 0, 52.6]], "electronic_permittivity_tensor": [[7.13, 0, 0], [0, 6.46, 0], [0, 0, 4.68]], "born_charges_e": [{"site": "Ba1", "mean": 2.87, "tensor": [[2.57, 0, -0.03], [0, 3.37, 0], [0.08, 0, 2.65]]}, {"site": "Ba2", "mean": 3.14, "tensor": [[3.48, 0, 0.21], [0, 2.91, 0], [-0.07, 0, 3.03]]}, {"site": "W1", "mean": 6.09, "tensor": [[7.43, 0, -0.02], [0, 6.82, 0], [-0.25, 0, 4.03]]}, {"site": "W2", "mean": 6.78, "tensor": [[7.23, 0, 0.27], [0, 5.93, 0], [0.43, 0, 7.18]]}, {"site": "W3", "mean": 6.93, "tensor": [[6.47, 0, -0.06], [0, 5.22, 0], [0.45, 0, 9.1]]}, {"site": "O1", "mean": -2.93, "tensor": [[-3.62, 2.61, 0.14], [2.05, -3.74, -0.21], [-0.29, 0.28, -1.42]]}, {"site": "O2", "mean": -2.57, "tensor": [[-3.51, 0, 0.14], [0, -2.41, 0], [-0.23, 0, -1.79]]}, {"site": "O3", "mean": -2.46, "tensor": [[-1.47, 0, 0.21], [0, -4.22, 0], [0.15, 0, -1.68]]}, {"site": "O4", "mean": -2.32, "tensor": [[-1.78, 0, -0.26], [0, -1.58, 0], [-0.21, 0, -3.61]]}, {"site": "O5", "mean": -3.1, "tensor": [[-1.63, 0, -0.54], [0, -1.42, 0], [-0.42, 0, -6.24]]}, {"site": "O6", "mean": -2.66, "tensor": [[-0.99, 0, 0.29], [0, -2.07, 0], [-0.12, 0, -4.92]]}, {"site": "O7", "mean": -2.62, "tensor": [[-4.78, -0.48, -0.16], [-1.01, -1.76, -0.06], [0.1, 0.1, -1.32]]}, {"site": "O8", "mean": -2.26, "tensor": [[-2.31, 1.28, -0.01], [1.2, -2.64, 0.06], [0.13, -0.03, -1.84]]}], "infrared_active_frequencies_cm-1": [66, 67, 76, 87, 88, 100, 101, 103, 108, 125, 133, 150, 163, 192, 202, 203, 205, 225, 232, 273, 276, 297, 305, 318, 337, 358, 385, 397, 408, 417, 421, 442, 442, 517, 570, 577, 580, 594, 668, 688, 742, 772, 802, 857, 895], "permittivity_that_each_adds": [0.5, 1.2, 1.96, 0.03, 0.09, 1.11, 3.93, 0.08, 0.0, 1.58, 2.42, 9.49, 0.02, 0.21, 0.52, 0.05, 2.43, 0.03, 0.12, 0.29, 0.63, 0.12, 0.35, 0.24, 0.15, 0.54, 0.05, 0.01, 0.11, 0.12, 0.0, 0.04, 0.08, 0.08, 0.29, 0.44, 0.15, 0.59, 0.09, 0.14, 0.09, 0.15, 0.0, 0.02, 0.01], "other_optical_frequencies_cm-1": [60, 72, 84, 87, 91, 112, 120, 123, 126, 146, 161, 161, 176, 181, 199, 199, 215, 233, 234, 242, 250, 269, 307, 312, 334, 357, 368, 368, 410, 428, 454, 525, 548, 556, 584, 608, 644, 677, 774, 824, 879, 901], "highest_polar_longitudinal_frequency_cm-1": 900}, "ground_state": {"method": "r²SCAN+U", "program": "dft", "energy_above_hull_meV_per_atom": 41, "magnetic_order": "antiferromagnetic"}, "notes_on_the_results": {"notes": ["Of the 30.5 that the ions add to the mean permittivity, 9.49 comes from the vibration at 150 cm⁻¹ (kinetic energy 58% O and 36% W) and 3.93 from that at 101 cm⁻¹ (66% Ba, 21% W and 13% O). The lowest vibration that adds 0.1 or more is at 66 cm⁻¹ (49% Ba and 45% W), and adds 0.50. The polar vibrations' mean frequency, weighted by what each adds and taken over inverse squares, is 123 cm⁻¹.", "The lowest optical vibration's kinetic energy is 58% Ba and 39% W, and the highest one's 97% O.", "Where the gap without exact exchange is narrow or closed, as it is here, HSE06's electronic permittivity can be far off.", "The structure's symmetry forbids piezoelectricity.", "For comparison, the crystal was relaxed again and calculated wholly in PBEsol, with a U of 6.2 eV on W. Its volume there is 1.2% smaller. Its gap on the k-mesh is then 1.73 eV. That gives a mean electronic permittivity of 5.17 and a static one of 34.3, with the lowest vibration at 53 cm⁻¹. That relaxation, and any run in PBEsol with phonons or Berry phases, count in this record's times, but not in its values.", "The remaining notes are on the crystal's structure and ground state.", "A U works against bonds between atoms of Mo or W, and favours moments in their place. In this crystal, atoms of Mo or W have moments, and their polyhedra share edges or faces. Not all such neighbours really bond. But if these do, their moments, their couplings and the gap may be false, and a form with shorter bonds may be more stable. An oxide may also seem much more stable than it is: of 36 with such moments, the U lowered the energy above the hull in 28, and by over 100 meV per atom in 11."]}, "run_times": {"this_property": ["r²SCAN+U finite-difference Γ-point phonons with their ground state (30 atoms, 72 k-points, spin-polarised): 89 min on 16 vCPUs (AMD EPYC).", "r²SCAN+U single point with Berry-phase polarisation, 91 runs (30 atoms, 120 k-points, spin-polarised): 81 s to 3.5 min each on 16 vCPUs, summing to 2.5 h.", "HSE06 single point (30 atoms, 36 k-points, spin-polarised): 57 min on 16 vCPUs (AMD EPYC).", "HSE06 DFPT permittivity and Born charges with their ground state (30 atoms, 36 k-points, further k-points of its own for the field's response, spin-polarised): 1.9 h on 32 vCPUs (AMD EPYC).", "PBEsol+U single point, 3 runs (30 atoms, spin-polarised): from 25 s (36 k-points) to 74 s (112 k-points) on 16 vCPUs (AMD EPYC), summing to 2.1 min.", "PBEsol+U search for the lowest filling of the orbitals (30 atoms, 8 k-points, spin-polarised, light settings): 2.4 min on 4 vCPUs (AMD EPYC).", "PBEsol+U relaxation (30 atoms, 36 k-points, spin-polarised, 7 steps): 64 s on 16 vCPUs (AMD EPYC).", "PBEsol+U single point with band energies, 2 runs (30 atoms, 112 k-points, spin-polarised): 2.0 min (bands at 73 k-points) and 2.3 min (bands at 145 k-points) on 16 vCPUs (AMD EPYC).", "PBEsol+U DFPT Γ-point phonons, permittivity and Born charges with their ground state (30 atoms, 45 k-points, further k-points of its own for the field's response, spin-polarised): 16 min on 16 vCPUs (AMD EPYC).", "Together these used 147 vCPU-hours."]}}